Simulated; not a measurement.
{"formula": "Rb2Nb3Cl9", "space_group": "C2/m", "property": "band gap under pressure", "method": {"name": "r²SCAN+rVV10, from cells of slightly less and more volume with the shape and atoms relaxed, at 0 K", "program": "dft", "known_error": "In our tests of r²SCAN on nine mostly stiff crystals without moments, the gap's dE/d ln V was on average 1.0 eV from the measured one and its dE/dP 7 meV per GPa, though a soft crystal's error per GPa can be many times that."}, "notes": ["The remaining notes are on the crystal's structure and ground state.", "The gap of a halide in r²SCAN+rVV10 is typically 25 to 35% too narrow, by our tests."], "caution": "Some of these results are doubtful; see the notes after them.", "values": {"gap_slope_with_pressure_meV_per_GPa": -37.2, "gap_slope_with_log_volume_eV": 0.55, "least_direct_gap_slope_with_log_volume_eV": 0.27, "hydrostatic_bulk_modulus_GPa": 14.8}, "structure": {"cell": {"a": 10.658, "b": 16.055, "c": 9.654, "beta": 117.75}, "sites": [["Rb", "8j", 0.0988, 0.1551, 0.322], ["Nb", "4i", 0.3973, 0, 0.1376], ["Nb", "8j", 0.1367, 0.4091, 0.1413], ["Cl", "4g", 0, 0.2849, 0], ["Cl", "4i", 0.1738, 0, 0.6653], ["Cl", "4i", 0.2683, 0, 0.3039], ["Cl", "8j", 0.0399, 0.3918, 0.3262], ["Cl", "8j", 0.1914, 0.2056, 0.681], ["Cl", "8j", 0.218, 0.1083, 0.9953]], "relaxed_in": "r²SCAN+rVV10", "starting_structure": "a calculated one from the Materials Project"}, "ground_state": {"method": "r²SCAN+rVV10", "program": "dft", "energy_above_hull_meV_per_atom": 0, "band_gap_eV": 1.19, "magnetic_order": "none"}, "notes_on_the_results": {"notes": ["With 2% less and more volume (steps of 0.02 in ln V), and the shape and atoms relaxed, the pressure changes by +0.32 and −0.27 GPa, which is a bulk modulus of 14.8 GPa. Each 1% of volume changes a by −0.18%, b by 0.88% and c by 0.09%, and the angles too.", "The r²SCAN+rVV10 gap changes by −13 meV when squeezed and by +9 meV when stretched, so dE/d ln V is 0.55 eV and dE/dP is −37.2 meV per GPa.", "The least direct gap changes by −6 meV when squeezed and by +5 meV when stretched, so its dE/d ln V is 0.27 eV and its dE/dP is −18.1 meV per GPa.", "A slope of under 1 eV in the volume is within the method's error, so even its sign is unsure."]}, "run_times": {"this_property": ["r²SCAN+rVV10 relaxation in a fixed cell, 7 runs (28 atoms, 60 k-points): from 23 s (1 step) to 55 s (5 steps) on 16 vCPUs (AMD EPYC), summing to 4.7 min.", "r²SCAN+rVV10 single point with band energies, 3 runs (28 atoms, 16 k-points, bands at 47 k-points): 18 to 21 s each on 16 vCPUs (AMD EPYC), summing to 60 s.", "Together these used 91 vCPU-minutes."]}}